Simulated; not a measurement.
{"formula": "BaSr2WN4", "space_group": "Pmn2_1", "property": "Bader charges", "method": {"name": "r²SCAN, with Bader's analysis of the density", "program": "our DFT code", "known_error": "In our tests on over 100 crystals, our DFT code's and VASP's mean charges of an element differed by 0.01 e in the median, and by about 0.3 e at most, in perchlorates, where our DFT code's match a calculation with all the electrons."}, "notes": ["Sites are numbered by element in the order of the structure's list, and are given only where an element's atoms differ by 0.05 e or more.", "A Bader charge is not an oxidation state: in a salt it's usually smaller, and in an alloy it also counts how the atoms share the space.", "Our own script averages the atoms' charges, and gives any maximum of the density on a bond between two like atoms of a non-metal or metalloid to those atoms.", "The values leave out spin–orbit coupling.", "The remaining notes are on the crystal's structure and ground state.", "The gap in r²SCAN is typically 20 to 30% too narrow, by our tests."], "values": {"mean_charges_e": {"Ba": 1.41, "Sr": 1.49, "W": 2.36, "N": -1.69}, "charges_of_unlike_sites_e": {"N1": -1.69, "N2": -1.64, "N3": -1.71}, "mean_basin_volumes_Å3": {"Ba": 28.1, "Sr": 19.6, "W": 13.4, "N": 20.5}}, "structure": {"cell": {"a": 8.154, "b": 6.756, "c": 5.914}, "sites": [["Ba", "2a", 0, 0.1471, 0], ["Sr", "4b", 0.244, 0.3247, 0.493], ["W", "2a", 0, 0.8125, 0.469], ["N", "2a", 0, 0.0871, 0.5277], ["N", "2a", 0, 0.794, 0.155], ["N", "4b", 0.1941, 0.6885, 0.5704]], "relaxed_in": "r²SCAN", "starting_structure": "a calculated one from the Alexandria database"}, "ground_state": {"method": "r²SCAN", "program": "our DFT code", "energy_above_hull_meV_per_atom": 82, "magnetic_order": "none"}, "notes_on_the_results": {"notes": ["The remaining notes are on the crystal's structure and ground state.", "The crystal lies 82 meV per atom above another structure of this formula, one built by analogy with a form of BaCa₂WN₄, in space group Pbca."]}, "run_times": {"this_property": ["Our DFT code, r²SCAN single point with Bader charges (16 atoms, 120 k-points): 33 s on 4 vCPUs (AMD EPYC)."]}}